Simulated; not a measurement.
{"formula": "Na2BaSi2O6", "space_group": "P2_1", "property": "Seebeck coefficient against doping and temperature", "of": {"carriers": "holes"}, "method": {"name": "Boltzmann equation at a constant relaxation time, on HSE06's bands with spin–orbit coupling, as our own script fitted them to its levels and r²SCAN's", "program": "The DFT code and BoltzTraP2 26.3.1", "known_error": "In our only tests with gaps over 1 eV in r²SCAN, on three oxides and TiCoSb, whose gaps reach 2.2 eV, it fell short of all 14 measured coefficients, typically by a third. Our checks add no k-points between the lines that a note describes, so a value can occasionally be off by several times what they show, above all where many bands cross near an edge, as in a supercell."}, "notes": ["Each mass is that of one parabolic band with as many holes and the same conductivity or Seebeck coefficient.", "The values without an axis are for grains of all orientations side by side. In so low a symmetry the axes are the conductivity's principal ones, which are found anew at each doping and temperature.", "While one sign of carrier conducts, the coefficient depends on how the relaxation time changes with energy, and not on its length. The second set of values has scattering in proportion to the density of states, which in doped crystals missed measurements by more, nearly always falling short, and sometimes had the wrong sign.", "Doping only moves the Fermi level in the static crystal's bands, which is crude at 10²¹ per cm³. Phonon drag and polarons are left out, and whether the crystal can be so doped or so heated isn't calculated.", "The remaining notes are on the crystal's structure and ground state.", "The gap in r²SCAN is typically 20 to 30% too narrow, by our tests."], "caution": "Some of these results are doubtful; see the notes after them.", "values": {"net_doping_per_cm3": [1e+18, 1e+19, 1e+20, 1e+21], "seebeck_coefficient_microvolt_per_K": {"300 K": [686, 488, 291, 102], "600 K": [763, 565, 367, 174], "900 K": [816, 618, 420, 226]}, "seebeck_coefficient_with_scattering_by_density_of_states_microvolt_per_K": {"300 K": [643, 444, 247, 54], "600 K": [719, 520, 322, 127], "900 K": [774, 575, 377, 183]}, "seebeck_coefficient_by_axis_microvolt_per_K": {"best conducting": {"300 K": [676, 478, 281, 91], "600 K": [754, 556, 358, 166], "900 K": [811, 612, 414, 221]}, "second": {"300 K": [699, 501, 304, 135], "600 K": [794, 595, 398, 208], "900 K": [844, 646, 448, 253]}, "third": {"300 K": [756, 557, 355, 126], "600 K": [781, 583, 384, 181], "900 K": [814, 615, 417, 217]}}, "conductivity_over_relaxation_time_1e18_per_ohm_m_s": {"300 K": [0.0076, 0.076, 0.74, 5.7], "600 K": [0.004, 0.04, 0.4, 3.3], "900 K": [0.0026, 0.026, 0.26, 2.3]}, "conductivity_over_relaxation_time_by_axis_1e18_per_ohm_m_s": {"best conducting": {"300 K": [0.018, 0.18, 1.8, 13], "600 K": [0.0089, 0.089, 0.87, 7.1], "900 K": [0.0056, 0.056, 0.56, 4.9]}, "second": {"300 K": [0.0026, 0.026, 0.25, 2.4], "600 K": [0.0016, 0.016, 0.16, 1.4], "900 K": [0.0012, 0.012, 0.12, 1.1]}, "third": {"300 K": [0.0021, 0.021, 0.22, 2.0], "600 K": [0.0016, 0.016, 0.16, 1.4], "900 K": [0.0011, 0.011, 0.11, 0.96]}}, "fermi_level_below_the_valence_band_top_eV": {"300 K": [-0.16, -0.1, -0.03, 0.04], "600 K": [-0.37, -0.25, -0.13, 0.0], "900 K": [-0.61, -0.43, -0.25, -0.07]}, "conductivity_mass_in_electron_masses": {"300 K": [3.7, 3.7, 3.8, 4.9], "600 K": [7.0, 7.0, 7.1, 8.5], "900 K": [11, 11, 11, 12]}, "seebeck_mass_in_electron_masses": {"300 K": [4.5, 4.4, 4.4, 3.7], "600 K": [4.0, 4.0, 4.0, 3.8], "900 K": [4.1, 4.1, 4.0, 4.0]}, "highest_power_factor_over_relaxation_time_1e10_W_per_m_K2_s": {"300 K": 8.3, "600 K": 10, "900 K": 12}, "doping_at_that_power_factor_per_cm3": {"300 K": 4e+20, "600 K": 8e+20, "900 K": 1e+21}, "seebeck_coefficient_at_that_power_factor_microvolt_per_K": {"300 K": 182, "600 K": 193, "900 K": 226}, "gap_of_these_bands_eV": 6.07}, "structure": {"cell": {"a": 5.708, "b": 4.77, "c": 11.366, "beta": 91.47}, "sites": [["Na", "2a", 0.1818, -0.0022, 0.4851], ["Na", "2a", 0.3006, 0.5, 0.3211], ["Ba", "2a", 0.2518, 1.0121, 0.0971], ["Si", "2a", 0.2206, 0.9488, 0.8042], ["Si", "2a", 0.3218, 0.4567, 0.652], ["O", "2a", 0.0128, 0.5282, 0.1276], ["O", "2a", 0.1739, 0.6247, 0.7549], ["O", "2a", 0.2248, 0.5182, 0.5214], ["O", "2a", 0.2532, 0.1224, 0.679], ["O", "2a", 0.4024, 0.002, 0.3221], ["O", "2a", 0.4572, 0.9756, 0.8826]], "relaxed_in": "r²SCAN", "starting_structure": "a measured one from the Crystallography Open Database"}, "ground_state": {"method": "r²SCAN", "program": "dft", "energy_above_hull_meV_per_atom": 8, "magnetic_order": "none"}, "notes_on_the_results": {"notes": ["The bands are r²SCAN's, corrected by a fit to HSE06's own levels at 36 k-points. Near the edges the fit misses a point that is left out of it by about 1 meV, on average.", "The bands have a gap of 6.07 eV, against a gap of 5.03 eV in r²SCAN with spin–orbit coupling.", "Within 0.3 eV of their top, the valence bands have maxima at Γ (one valley), at the zone-boundary point k = (0.5, 0, −0.5) (one valley, 0.02 eV lower), at the zone-boundary point k = (0, 0.5, 0) (one valley, 0.12 eV lower), at a point near k = (0.19, 0, 0.28) (2 valleys, 0.16 eV lower) and further off at other points. Here k is in the reciprocal axes of the conventional cell. Valleys with a barrier of under 15 meV between them count as one. Where two bands cross, the interpolation can make the crossing look like a valley.", "The sums count the calculated bands' states within 1.2 eV of the band edges, with BoltzTraP2's limit on the Fermi function's argument (fd._FD_XMAX) set to 60. For the second set, our script finds the mean squared velocity at each energy in bins of 0.005 meV, on up to eight randomly shifted k-meshes.", "BoltzTraP2 interpolated the bands from 821 k-points that symmetry leaves distinct, and misses further points near the edges by about 1 meV. The crystal's lattice planes lie up to 11.4 Å apart, so each k-point near a band edge was put on a line of 16 across the zone, at right angles to those planes. As a check, the sums were repeated with lines of half as many, and with a Fourier series that is smoother from one line to the next, each time with other random shifts. That changes the given tables of Seebeck coefficients and conductivities by 1% or less, with a coefficient's size taken as at least 86 μV/K and at most 500.", "The highest power factor is sought among the dopings of 10¹⁷ to 10²¹ per cm³ that give the coefficient the carriers' own sign, and leave the Fermi level within 0.5 eV of the gap. At 900 K it is still rising at one of those limits."]}, "run_times": {"this_property": ["r²SCAN+SOC single point with band energies, 5 runs (22 atoms, 32 k-points): from 18 s (bands at 6 k-points) to 66 s (bands at 102 k-points) on 16 vCPUs (AMD EPYC), summing to 3.0 min.", "Gaussian-process model of a hybrid's correction to the bands, 3 runs: 1 to 2 s each on 4 vCPUs (AMD EPYC), summing to 5 s.", "HSE06+SOC single point with band energies, 2 runs (22 atoms, 12 k-points, light settings): 3.2 min (bands at 12 k-points) and 3.6 min (bands at 18 k-points) on 16 vCPUs (AMD EPYC).", "r²SCAN+SOC single point with band energies, 7 runs (22 atoms, 32 k-points): from 2.5 min to 5.5 min (both of those: bands at 96 k-points) on 16 vCPUs (Intel Xeon), summing to 24 min.", "BoltzTraP2, band interpolation and Boltzmann transport, 3 runs (22 atoms): from 45 s (30 bands, 417 irreducible k-points) to 66 s (32 bands, 821 irreducible k-points) on 4 vCPUs (AMD EPYC), summing to 2.9 min.", "BoltzTraP2, band interpolation and search for valleys (22 atoms, 32 bands, 157 irreducible k-points): 3 s on 4 vCPUs (AMD EPYC).", "Together these used 9.3 vCPU-hours."]}}